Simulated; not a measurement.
{"formula": "Sr2Cu3O5", "space_group": "Cmmm", "property": "infrared spectrum", "method": {"name": "PBEsol+U (U = 7 eV on Cu), from the harmonic vibrations at Γ and the Born charges", "program": "dft", "known_error": "In our tests of r²SCAN on 200 measured infrared and Raman lines of 41 crystals, half of the frequencies were within 1.6% and nine in ten within 7%, soft ones worst, but no intensity was compared with a measurement; none of those tests was in PBEsol+U."}, "notes": ["By symmetry, the optical modes are 4Ag + 4B1g + 4B3g, seen in Raman spectra alone; and 5B1u + 5B2u + 5B3u, seen in infrared spectra alone.", "The magnetic order has less symmetry than the atoms, and the modes are averaged over its domains, so any splitting that it causes is left out.", "The lines are at their harmonic, transverse frequencies. Stability away from Γ wasn't calculated. Only some are described one by one, mostly the strongest. Intensities are areas, averaged over directions and for a mole of the formula as it's written. A relative one has the largest as 100, and is null where symmetry forbids the line. Brackets give the direction of the field that is absorbed. Only the main shares of the kinetic energy are given. A line with no motion named may still stretch bonds.", "The remaining notes are on the crystal's structure and ground state.", "r²SCAN can choose the wrong magnetic order, or give one to a crystal that really has none."], "caution": "The crystal's structure or ground state is in some doubt; see the notes after the results.", "structure": {"cell": {"a": 3.916, "b": 19.347, "c": 3.473}, "sites": [["Sr", "4i", 0, 0.1017, 0], ["Cu", "2c", 0.5, 0, 0.5], ["Cu", "4j", 0, 0.3009, 0.5], ["O", "2d", 0, 0, 0.5], ["O", "4j", 0, 0.203, 0.5], ["O", "4j", 0, 0.3998, 0.5]], "relaxed_in": "r²SCAN", "starting_structure": "a calculated one from the Materials Project"}, "values": {"infrared_active_lines": 15, "strongest_line_cm-1": 512, "its_intensity_km_per_mol": 1605, "total_intensity_km_per_mol": 5751, "highest_polar_longitudinal_frequency_cm-1": 628, "lines": [{"frequency_cm-1": 55, "symmetry": "B3g", "relative_intensity": null, "raman_active": true, "kinetic_energy": "Sr 49%, Cu 27%, O 24%"}, {"frequency_cm-1": 168, "symmetry": "B2u (∥ b)", "relative_intensity": 9, "raman_active": false, "kinetic_energy": "Sr 59%, Cu 31%"}, {"frequency_cm-1": 246, "symmetry": "B1u (∥ c)", "relative_intensity": 39, "raman_active": false, "kinetic_energy": "O 81%, Cu 16%"}, {"frequency_cm-1": 292, "symmetry": "B3u (∥ a)", "relative_intensity": 37, "raman_active": false, "kinetic_energy": "O 88%"}, {"frequency_cm-1": 344, "symmetry": "B2u (∥ b)", "relative_intensity": 24, "raman_active": false, "kinetic_energy": "O 88%"}, {"frequency_cm-1": 495, "symmetry": "B3u (∥ a)", "relative_intensity": 19, "raman_active": false, "kinetic_energy": "O 83%, Cu 17%", "motion": "stretches Cu–O"}, {"frequency_cm-1": 512, "symmetry": "B3u (∥ a)", "relative_intensity": 100, "raman_active": false, "kinetic_energy": "O 86%", "motion": "stretches Cu–O"}, {"frequency_cm-1": 539, "symmetry": "B2u (∥ b)", "relative_intensity": 56, "raman_active": false, "kinetic_energy": "O 78%, Cu 22%", "motion": "stretches Cu–O"}, {"frequency_cm-1": 565, "symmetry": "B2u (∥ b)", "relative_intensity": 58, "raman_active": false, "kinetic_energy": "O 91%", "motion": "stretches Cu–O"}, {"frequency_cm-1": 585, "symmetry": "Ag", "relative_intensity": null, "raman_active": true, "kinetic_energy": "O 89%", "motion": "stretches Cu–O"}], "all_absorbing_lines_cm-1": [103, 137, 139, 151, 168, 175, 237, 238, 246, 292, 344, 495, 512, 539, 565], "their_relative_intensities": [0, 1, 4, 5, 9, 5, 2, 0, 39, 37, 24, 19, 100, 56, 58]}, "ground_state": {"method": "r²SCAN", "program": "dft", "energy_above_hull_meV_per_atom": 7, "magnetic_order": "antiferromagnetic"}, "notes_on_the_results": {"notes": ["Perturbation theory here doesn't take r²SCAN with spin, so the crystal was relaxed again in PBEsol+U, with a U of 7 eV on Cu. These results are for that crystal, and the structure that is given is the one from which it began. The new cell is 0.8% smaller, and its gap on the k-mesh is 0.82 eV.", "The Born charges, as means over directions and each element's atoms, are 2.54 for Sr, 1.85 for Cu and −2.13 for O.", "The remaining notes are on the crystal's structure and ground state.", "Learned potentials relaxed some other structures of this formula and put them higher, and DFT didn't calculate them, so one may still be lower.", "Without a U, the gap in r²SCAN of a compound with moments on an open d shell can be several times too narrow."]}, "run_times": {"this_property": ["PBEsol+U single point, 4 runs (20 atoms, spin-polarised): from 9 s (24 k-points, light settings) to 14 s (36 k-points) on 4 vCPUs (AMD EPYC), summing to 48 s.", "PBEsol+U single point, 2 runs (20 atoms, spin-polarised): 24 s (192 k-points) and 32 s (147 k-points) on 16 vCPUs (AMD EPYC).", "PBEsol+U search for the lowest filling of the orbitals, 2 runs (20 atoms, 16 k-points, spin-polarised, light settings): 5 to 13 s each on 4 vCPUs (AMD EPYC).", "PBEsol+U relaxation (20 atoms, 72 k-points, spin-polarised, 9 steps): 98 s on 16 vCPUs (AMD EPYC).", "PBEsol+U single point with band energies, 3 runs (20 atoms, 147 k-points, spin-polarised): from 13 s (bands at 30 k-points) to 70 s (bands at 166 k-points) on 16 vCPUs, summing to 2.0 min.", "PBEsol+U DFPT Γ-point phonons, permittivity and Born charges with their ground state (20 atoms, 96 k-points, 576-point k-mesh for the field's response in a reduced basis, spin-polarised): 22 min on 32 vCPUs (AMD EPYC).", "Together these used 13 vCPU-hours."]}}